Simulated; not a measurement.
{"material": "amorphous Si₈₉N₁₁ at 2.247 g/cm³", "nominal_atomic_percent": {"N": 11.0, "Si": 89.0}, "how_its_cells_were_made": "Learned potentials (NEPs) cooled 6 melts of about 100 atoms (starting temperature 2500 to 3100 K) at 4.4 to 21 K/ps, at the stated density. Of several coolings of each, the amorphous one of lowest energy was annealed by the learned potential PET-MAD. The amorphous ones were 4 from NEP89 and 2 from the NEP fitted to PBEsol. VASP, in r²SCAN+rVV10 without spin, then relaxed each glass's atoms at 0 K. Springs hindered gas molecules from forming while it was hot. The density is an input. So fast a quench leaves far more dangling bonds than a real film has, and the composition may really crystallise or unmix.", "cell": "Number 5 of 6. One cell's values scatter about the glass's.", "atoms_in_the_cell": {"N": 12, "Si": 91}, "structure": {"method": "A learned potential's quench, last relaxed in r²SCAN+rVV10 by our DFT code.", "cubic_cell_side_angstrom": 12.626, "positions_angstrom": {"N": [[7.87, 4.78, 11.05], [4.64, 0.44, 12.21], [6.36, 0.84, 1.77], [9.6, 11.94, 10.39], [7.72, 0.35, 8.55], [8.66, 2.14, 10.37], [5.21, 3.87, 8.74], [2.1, 0.96, 11.12], [3.97, 3.03, 11.57], [6.64, 2.56, 12.28], [4.11, 1.18, 9.37], [7.25, 12.57, 11.56]], "Si": [[3.92, 2.04, 6.12], [12.51, 9.64, 0.22], [0.08, 1.81, 4.92], [9.94, 3.4, 0.53], [1.57, 9.16, 11.15], [6.88, 7.5, 5.3], [4.63, 4.26, 2.02], [11.12, 3.38, 3.96], [3.44, 9.64, 0.02], [6.92, 10.81, 11.39], [6.38, 3.89, 3.57], [10.05, 3.0, 9.63], [5.79, 9.42, 0.31], [1.95, 10.63, 9.09], [1.58, 0.29, 0.02], [9.57, 11.95, 3.87], [12.52, 5.79, 6.52], [0.3, 0.37, 3.15], [11.76, 0.51, 6.74], [9.11, 10.24, 10.63], [8.24, 10.26, 2.95], [10.73, 6.69, 11.39], [2.08, 2.99, 4.97], [8.13, 3.15, 11.65], [7.31, 1.75, 2.96], [5.32, 3.68, 12.45], [6.61, 3.79, 7.62], [10.16, 5.61, 0.84], [10.87, 0.21, 2.09], [4.68, 5.31, 9.65], [2.92, 4.3, 10.99], [12.05, 11.91, 0.1], [1.08, 1.54, 9.8], [0.66, 10.83, 4.1], [5.55, 10.68, 9.5], [1.34, 5.25, 2.39], [8.68, 9.5, 8.36], [9.25, 5.72, 5.89], [6.28, 0.9, 0.02], [0.51, 6.8, 10.81], [2.88, 9.19, 7.36], [1.69, 5.34, 4.95], [10.21, 2.22, 7.43], [4.79, 7.36, 4.4], [1.14, 1.88, 1.56], [8.06, 5.68, 7.96], [6.32, 7.14, 0.58], [7.92, 1.64, 7.31], [1.11, 5.8, 8.61], [7.24, 11.35, 8.01], [10.34, 8.88, 12.25], [1.9, 3.58, 9.01], [9.63, 2.2, 2.45], [3.65, 12.01, 0.64], [6.48, 11.41, 5.82], [11.37, 7.67, 3.33], [11.65, 5.4, 2.66], [3.95, 2.66, 8.38], [5.0, 12.53, 2.6], [0.2, 12.27, 8.73], [8.29, 0.47, 10.22], [2.86, 8.46, 1.99], [3.25, 6.77, 7.99], [10.9, 7.43, 5.66], [3.9, 12.15, 8.74], [11.24, 12.47, 10.59], [3.8, 5.83, 5.84], [5.91, 10.37, 2.47], [8.32, 6.7, 1.85], [7.03, 7.77, 7.67], [3.76, 1.39, 11.07], [12.31, 3.23, 0.2], [9.58, 8.63, 1.94], [4.99, 8.77, 8.34], [11.79, 2.14, 10.84], [7.9, 9.53, 5.1], [2.78, 10.57, 5.3], [0.56, 8.99, 2.47], [4.21, 12.25, 6.3], [2.59, 3.27, 2.68], [4.52, 6.63, 2.13], [9.22, 5.27, 10.01], [6.32, 5.55, 11.39], [7.85, 5.74, 3.98], [1.27, 5.18, 12.48], [4.1, 9.44, 3.73], [7.79, 0.57, 5.01], [10.83, 4.08, 6.16], [11.21, 11.22, 5.41], [5.32, 3.9, 5.65], [9.96, 9.46, 6.4]]}}, "density": {"method": "It's an input.", "g_per_cm3": 2.25}, "pressure": {"method": "The static pressure at that density, in r²SCAN+rVV10 by our DFT code.", "known_error": "It was within 1.5 GPa of VASP's in 19 films. It depends on the quench, and isn't a prediction of a deposited film's stress.", "gpa": -2.7}, "thermal_conductivity": {"method": "Calculated by the harmonic theory of Allen and Feldman, in r²SCAN+rVV10 without spin, by our plane-wave PAW DFT code. That relaxed the cell's atoms again at its volume, to 0.003 eV/Å, and found its force constants by perturbation theory, at 500 eV and the k-point (¼, ¼, ¼). They were interpolated to 4×4×4 wavevectors. The long-ranged forces of the Born charges are left out in this cell, where the filled and empty levels at that k-point, which may be a defect's, lie within 0.5 eV, and the levels there are smeared by 0.05 eV. A mode's diffusivity sums its couplings to the others by the heat flux, and we gave that sum's delta function a Gaussian's standard deviation of 1.1 meV, which is four spacings of the lower half of the modes. The modes have Bose–Einstein statistics, and the structure is frozen at every temperature. Anharmonicity, the long free paths of sound waves, any electrons' heat and a film's interfaces are left out.", "known_error": "It failed its check, and can read far too low. For 17 films of silicon nitride, silicon and carbon at room temperature, it gave a median 0.7 of the measured value, and 0.4 to 1.0 for eight in ten. It told them apart no better than one constant does. Hydrogenated silicon came out at a third of the measured value, and a bulk diamond-like carbon at under a tenth. Three carbon films read 0.8 to 1.5 at room temperature, and 0.4 to 0.9 at 100 K.", "cautions": ["Some of these results are doubtful; see the notes after them."], "at_300_k_w_per_m_k": 0.743, "along_x_y_and_z_at_300_k_w_per_m_k": [0.78, 0.715, 0.735], "by_temperature_w_per_m_k": {"100 K": 0.44, "150 K": 0.584, "200 K": 0.665, "250 K": 0.713, "300 K": 0.743, "400 K": 0.776, "500 K": 0.793, "600 K": 0.802}, "notes_on_the_results": {"cautions": ["In this cell, halving or doubling the Gaussian changes the value at 300 K by 13%.", "In this cell, halving or doubling the Gaussian changes the value at 100 K by 20%."]}}, "run_times": ["r²SCAN+rVV10 relaxation, perturbation theory and Allen–Feldman sums in our DFT code (103 atoms): 1,691 s on 16 vCPUs (AMD EPYC)."]}